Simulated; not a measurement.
{"formula": "AgMgGaSe3", "space_group": "Cm", "property": "point defect", "of": {"defect": "Tb on Ag's site"}, "method": {"name": "HSE06 supercell at one k-point, with the atoms held where r²SCAN+rVV10 left them after a search in PBEsol, and corrected for its size, with the 4f electrons of Tb held in the core, as many as Tb³⁺ has", "program": "VASP 6.6.1, with our DFT code for the band gap and the permittivities, and pydefect 0.10.1 for the correction", "known_error": "This sort of defect wasn't checked systematically, but donors' levels deeper than 0.1 eV were 0.3 eV from measured ones on average, and anion vacancies' 0.5 eV; any level at which the 4f shell of Tb gains or loses an electron is missing, and so is any charge that needs one."}, "notes": ["Charges from +2 to 0 were calculated, in a supercell of 48 atoms whose images lie 10.1 Å apart. There, at one mean-value k-point, away from Γ, VASP relaxed twelve defect structures with PBEsol, and then, with r²SCAN+rVV10, the best at each charge that the defect held. A relaxation stops, often at its first step in the second functional, once it is predicted to gain under 4 meV more in the first or 8 meV in the second, and that gain is counted. One that runs out of steps may have up to 50 meV left. The size correction (after Kumagai and Oba) uses a static permittivity of 8.3 to 9.9 by axis.", "Only the nearest neighbours are listed, so longer bonds may be left out.", "The remaining notes are on the crystal's structure and ground state.", "r²SCAN+rVV10 puts Cu's and Ag's filled d levels too high, so such a compound's gap is typically 0.6 to 1.1 eV too narrow, and can close."], "caution": "Some of these results are doubtful; see the notes after them.", "structure": {"cell": {"a": 13.7, "b": 4.051, "c": 6.013, "beta": 115.65}, "sites": [["Ag", "2a", 0, 0, 0], ["Mg", "2a", 0.3271, 0, 0.3167], ["Ga", "2a", 0.6588, 0, 0.6695], ["Se", "2a", 0.1665, 0, 0.4377], ["Se", "2a", 0.4977, 0, 0.7179], ["Se", "2a", 0.8182, 0, 0.0538]], "relaxed_in": "r²SCAN+rVV10", "starting_structure": "a calculated one, made by putting other elements into a structure from the Materials Project or the Crystallography Open Database and relaxing it with the learned potential PET-OMat"}, "values": {"host_band_gap_eV": 1.3, "stable_charges": [2, 0], "further_charges_may_be_stable": true, "transition_levels": [{"charges": "+2/0", "above_valence_band_eV": 1.16, "below_conduction_band_eV": 0.14}]}, "ground_state": {"method": "r²SCAN+rVV10", "program": "our DFT code", "energy_above_hull_meV_per_atom": 37, "magnetic_order": "none"}, "notes_on_the_results": {"notes": ["VASP then ran HSE06 on four of the defect's structures and on the perfect cell, with the atoms held. Those are the states that were stable in r²SCAN or might become so, and the hybrid hasn't tested any other charge. The valence-band top is the perfect cell's highest level, moved by r²SCAN's step from its k-point to the true top, and the gap of 1.3 eV is HSE06's by our DFT code.", "As the Fermi level rises through the gap, the defect's charge goes from +2 to 0. (+2/0) lies 1.16 eV above the valence-band top and 0.14 eV below the conduction-band bottom. It takes more than one electron at once, but there the charge +1 lies 0.03 eV higher by a hydrogen-like estimate, so near that a negative U isn't shown. No negative state was found to be stable in the gap.", "Counting from the valence-band top, the study from r²SCAN+rVV10's energies, in the same gap, has (+2/0) at 1.06 eV.", "At a charge of +2, it has 4 Se at 2.69 to 2.77 Å, where Ag had 4 Se at 2.64 Å. At a charge of 0, it has 5 Se at 2.72 to 2.96 Å, where Ag had 4 Se at 2.64 Å, and lies 0.6 Å off the site, and one Se atom has moved 1.4 Å towards the defect's site.", "The 4f electrons of Tb are held in the core, so any band edge, level or trapping that they would bring is left out. No run was made at a negative charge, since the search stops where PBEsol shows no level of the defect's own for more electrons, so such a state isn't ruled out."]}, "run_times": {"this_property": ["Our DFT code, r²SCAN single point, 2 runs (6 atoms): 11 s (64 k-points) and 38 s (243 k-points) on 4 vCPUs (Intel Xeon).", "Our DFT code, r²SCAN single point with band energies, 3 runs (6 atoms): from 9 s (135 k-points, bands at 4 k-points) to 66 s (144 k-points, bands at 283 k-points) on 4 vCPUs, summing to 85 s.", "Our DFT code, HSE06 single point with band energies (6 atoms, 135 k-points, bands at 2 k-points): 62 s on 16 vCPUs (AMD EPYC).", "Our DFT code, r²SCAN DFPT Γ-point phonons, permittivity and Born charges with their ground state (6 atoms, 144 k-points, further k-points of its own for the field's response): 1.7 min on 4 vCPUs (AMD EPYC 9R45).", "pydefect, finite-size charge corrections, 19 runs: 2 to 4 s each on 4 vCPUs, summing to 48 s.", "Its runs, timed or not, include those on the perfect crystal, and the semilocal search for the defect's structures."]}}